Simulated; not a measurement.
{"series": "Core levels of the products of the adsorption of the disubstituted silanes, SiH2X2, on bare Mo(110)", "what_changes": "the group X", "about": "These values are gathered from the members' own records, and the series may have further members that aren't given here. A pair of members is compared in the methods that have both. The methods disagree on it if two put it in opposite orders, each by more than any stated margin, and it's otherwise too close to tell if one is within that margin. Signs are counted likewise. A percentage is null where the mean size is within the margin. Agreement between methods doesn't show that they're right.", "quantities": [{"quantity": "Si 2p3/2 binding energy from the Fermi level, in eV", "methods_and_checks": ["Plane-wave PAW DFT in VASP 6.6.1, as the difference of total energies with and without a core hole, corrected on a surface for the hole's periodic images. Each functional takes the same structure, which r²SCAN+rVV10 in our DFT code relaxed, mostly from a learned potential's proposal. Each element's binding energies are tied to one measured line, so the functionals' agreement on their size shows little, and it's their changes between members that test them. The runs have a frozen core, and on our test molecules r²SCAN's 2p shifts of Al, Si, P and S were on average 6 to 7% larger than all-electron PySCF's, by up to 0.6 eV, and some metals' were off by as large a share or more. A small shift whose initial- and final-state parts nearly cancel can be off by a larger one. A member with unlike atoms of an element gives the sort that its note names. Unless the quantity names an element, that atom can be of another element from one member to the next, as the one that binds comes first. Outside metals each face has its own zero, its vacuum level, so a change of binding energy between faces includes that of their potentials, and spectra wouldn't show it as it stands. Members can differ in their site and coverage, and their own records have the known errors."], "members": [{"member": "SiH2Cl2", "note": "2p3/2 of Si in SiH2, bonded to 2 H, and to 3 Mo of the surface; its sort is unchecked against measurements", "r²SCAN": 98.99, "RPBE": 99.08, "PBEsol": 99.17}, {"member": "SiH2I2", "note": "2p3/2 of Si, bonded to 4 Mo of the surface; its sort is unchecked against measurements", "r²SCAN": 98.12, "RPBE": 98.26, "PBEsol": 98.46}, {"member": "SiH2(NEt2)2", "note": "2p3/2 of Si in C8H21N2Si, bonded to 2 H and 2 N, and to 2 Mo of the surface; its sort is unchecked against measurements", "r²SCAN": 100.58, "RPBE": 100.58, "PBEsol": 100.56}, {"member": "SiH2(NHtBu)2", "note": "2p3/2 of Si in C8H21N2Si, bonded to H and 2 N, and to 4 Mo of the surface; its sort is unchecked against measurements", "r²SCAN": 100.2, "RPBE": 100.21, "PBEsol": 100.24}], "agreement": {"margin": 0.1, "all methods": {"on_each_member's_sign": {"agree": 4, "disagree": 0}, "on_each_pair's_order": {"agree": 6, "disagree": 0}}, "RPBE against r²SCAN": {"on_each_member's_sign": {"agree": 4, "disagree": 0}, "on_each_pair's_order": {"agree": 6, "disagree": 0}, "mean_difference": 0.06, "mean_absolute_difference_as_percent_of_the_mean_size": 0.1, "mean_absolute_difference_in_changes_between_members_as_percent_of_their_mean_size": 5.8}, "PBEsol against r²SCAN": {"on_each_member's_sign": {"agree": 4, "disagree": 0}, "on_each_pair's_order": {"agree": 6, "disagree": 0}, "mean_difference": 0.135, "mean_absolute_difference_as_percent_of_the_mean_size": 0.1, "mean_absolute_difference_in_changes_between_members_as_percent_of_their_mean_size": 14.2}}}, {"quantity": "shift of the named atom's line from the free molecule's, in eV", "methods_and_checks": ["Plane-wave PAW DFT in VASP 6.6.1, as the difference of total energies with and without a core hole, corrected on a surface for the hole's periodic images. Each functional takes the same structure, which r²SCAN+rVV10 in our DFT code relaxed, mostly from a learned potential's proposal. Each element's binding energies are tied to one measured line, so the functionals' agreement on their size shows little, and it's their changes between members that test them. The runs have a frozen core, and on our test molecules r²SCAN's 2p shifts of Al, Si, P and S were on average 6 to 7% larger than all-electron PySCF's, by up to 0.6 eV, and some metals' were off by as large a share or more. A small shift whose initial- and final-state parts nearly cancel can be off by a larger one. A member with unlike atoms of an element gives the sort that its note names. Unless the quantity names an element, that atom can be of another element from one member to the next, as the one that binds comes first. Outside metals each face has its own zero, its vacuum level, so a change of binding energy between faces includes that of their potentials, and spectra wouldn't show it as it stands. Members can differ in their site and coverage, and their own records have the known errors."], "members": [{"member": "SiH2Cl2", "note": "2p3/2 of Si in SiH2, bonded to 2 H, and to 3 Mo of the surface; counted from free SiH2Cl2's Si bonded to 2 H and 2 Cl; its sort is unchecked against measurements", "r²SCAN": -5.22, "RPBE": -5.16, "PBEsol": -4.83}, {"member": "SiH2I2", "note": "2p3/2 of Si, bonded to 4 Mo of the surface; counted from free SiH2I2's Si bonded to 2 H and 2 I; its sort is unchecked against measurements", "r²SCAN": -5.28, "RPBE": -5.14, "PBEsol": -4.77}, {"member": "SiH2(NEt2)2", "note": "2p3/2 of Si in C8H21N2Si, bonded to 2 H and 2 N, and to 2 Mo of the surface; counted from free SiH2(NEt2)2's Si bonded to 2 H and 2 N; its sort is unchecked against measurements", "r²SCAN": -0.91, "RPBE": -1.0, "PBEsol": -0.76}, {"member": "SiH2(NHtBu)2", "note": "2p3/2 of Si in C8H21N2Si, bonded to H and 2 N, and to 4 Mo of the surface; counted from free SiH2(NHtBu)2's Si bonded to 2 H and 2 N; its sort is unchecked against measurements", "r²SCAN": -1.44, "RPBE": -1.51, "PBEsol": -1.23}], "agreement": {"margin": 0.1, "all methods": {"on_each_member's_sign": {"agree": 4, "disagree": 0}, "on_each_pair's_order": {"agree": 5, "disagree": 0, "too_close_to_tell": 1}}, "RPBE against r²SCAN": {"on_each_member's_sign": {"agree": 4, "disagree": 0}, "on_each_pair's_order": {"agree": 5, "disagree": 0, "too_close_to_tell": 1}, "mean_difference": 0.01, "mean_absolute_difference_as_percent_of_the_mean_size": 2.8, "mean_absolute_difference_in_changes_between_members_as_percent_of_their_mean_size": 4.9}, "PBEsol against r²SCAN": {"on_each_member's_sign": {"agree": 4, "disagree": 0}, "on_each_pair's_order": {"agree": 5, "disagree": 0, "too_close_to_tell": 1}, "mean_difference": 0.315, "mean_absolute_difference_as_percent_of_the_mean_size": 9.8, "mean_absolute_difference_in_changes_between_members_as_percent_of_their_mean_size": 7.5}}}, {"quantity": "shift from the substrate's own line, of a surface atom that the species has changed, in eV", "methods_and_checks": ["Plane-wave PAW DFT in VASP 6.6.1, as the difference of total energies with and without a core hole, corrected on a surface for the hole's periodic images. Each functional takes the same structure, which r²SCAN+rVV10 in our DFT code relaxed, mostly from a learned potential's proposal. Each element's binding energies are tied to one measured line, so the functionals' agreement on their size shows little, and it's their changes between members that test them. The runs have a frozen core, and on our test molecules r²SCAN's 2p shifts of Al, Si, P and S were on average 6 to 7% larger than all-electron PySCF's, by up to 0.6 eV, and some metals' were off by as large a share or more. A small shift whose initial- and final-state parts nearly cancel can be off by a larger one. A member with unlike atoms of an element gives the sort that its note names. Unless the quantity names an element, that atom can be of another element from one member to the next, as the one that binds comes first. Outside metals each face has its own zero, its vacuum level, so a change of binding energy between faces includes that of their potentials, and spectra wouldn't show it as it stands. Members can differ in their site and coverage, and their own records have the known errors."], "members": [{"member": "SiH2Cl2", "note": "3d5/2 of surface Mo bonded to 10 Mo, and to Si of the species; its sort is unchecked against measurements", "r²SCAN": -0.33, "RPBE": -0.33, "PBEsol": -0.34}, {"member": "SiH2I2", "note": "3d5/2 of surface Mo bonded to H and 10 Mo, and to Si of the species; its sort is unchecked against measurements", "r²SCAN": -0.12, "RPBE": -0.14, "PBEsol": -0.15}, {"member": "SiH2(NEt2)2", "note": "3d5/2 of surface Mo bonded to 10 Mo, and to N and C of the species; its sort is unchecked against measurements", "r²SCAN": 0.01, "RPBE": -0.01, "PBEsol": -0.01}, {"member": "SiH2(NHtBu)2", "note": "3d5/2 of surface Mo bonded to H and 10 Mo, and to Si of the species; its sort is unchecked against measurements", "r²SCAN": -0.38, "RPBE": -0.37, "PBEsol": -0.38}], "agreement": {"margin": 0.1, "all methods": {"on_each_member's_sign": {"agree": 3, "disagree": 0, "too_close_to_tell": 1}, "on_each_pair's_order": {"agree": 5, "disagree": 0, "too_close_to_tell": 1}}, "RPBE against r²SCAN": {"on_each_member's_sign": {"agree": 3, "disagree": 0, "too_close_to_tell": 1}, "on_each_pair's_order": {"agree": 5, "disagree": 0, "too_close_to_tell": 1}, "mean_difference": -0.0075, "mean_absolute_difference_as_percent_of_the_mean_size": 6.0, "mean_absolute_difference_in_changes_between_members_as_percent_of_their_mean_size": 8.0}, "PBEsol against r²SCAN": {"on_each_member's_sign": {"agree": 3, "disagree": 0, "too_close_to_tell": 1}, "on_each_pair's_order": {"agree": 5, "disagree": 0, "too_close_to_tell": 1}, "mean_difference": -0.015, "mean_absolute_difference_as_percent_of_the_mean_size": 7.1, "mean_absolute_difference_in_changes_between_members_as_percent_of_their_mean_size": 7.2}}}, {"quantity": "N 1s binding energy from the Fermi level, in eV", "methods_and_checks": ["Plane-wave PAW DFT in VASP 6.6.1, as the difference of total energies with and without a core hole, corrected on a surface for the hole's periodic images. Each functional takes the same structure, which r²SCAN+rVV10 in our DFT code relaxed, mostly from a learned potential's proposal. Each element's binding energies are tied to one measured line, so the functionals' agreement on their size shows little, and it's their changes between members that test them. The runs have a frozen core, and on our test molecules r²SCAN's 2p shifts of Al, Si, P and S were on average 6 to 7% larger than all-electron PySCF's, by up to 0.6 eV, and some metals' were off by as large a share or more. A small shift whose initial- and final-state parts nearly cancel can be off by a larger one. A member with unlike atoms of an element gives the sort that its note names. Unless the quantity names an element, that atom can be of another element from one member to the next, as the one that binds comes first. Outside metals each face has its own zero, its vacuum level, so a change of binding energy between faces includes that of their potentials, and spectra wouldn't show it as it stands. Members can differ in their site and coverage, and their own records have the known errors."], "members": [{"member": "SiH2(NEt2)2", "note": "1s of N in C8H21N2Si, bonded to 2 C and Si, and to Mo of the surface; its sort is unchecked against measurements", "r²SCAN": 398.74, "RPBE": 398.78, "PBEsol": 398.94}, {"member": "SiH2(NHtBu)2", "note": "1s of N in C8H21N2Si, bonded to H, C and Si, and to Mo of the surface; its sort is unchecked against measurements", "r²SCAN": 398.6, "RPBE": 398.61, "PBEsol": 398.7}], "agreement": {"margin": 0.1, "all methods": {"on_each_member's_sign": {"agree": 2, "disagree": 0}, "on_each_pair's_order": {"agree": 1, "disagree": 0}}, "RPBE against r²SCAN": {"on_each_member's_sign": {"agree": 2, "disagree": 0}, "on_each_pair's_order": {"agree": 1, "disagree": 0}, "mean_difference": 0.025, "mean_absolute_difference_as_percent_of_the_mean_size": 0.0, "mean_absolute_difference_in_changes_between_members_as_percent_of_their_mean_size": 21.4}, "PBEsol against r²SCAN": {"on_each_member's_sign": {"agree": 2, "disagree": 0}, "on_each_pair's_order": {"agree": 1, "disagree": 0}, "mean_difference": 0.15, "mean_absolute_difference_as_percent_of_the_mean_size": 0.0, "mean_absolute_difference_in_changes_between_members_as_percent_of_their_mean_size": 71.4}}}, {"quantity": "C 1s binding energy from the Fermi level, in eV", "methods_and_checks": ["Plane-wave PAW DFT in VASP 6.6.1, as the difference of total energies with and without a core hole, corrected on a surface for the hole's periodic images. Each functional takes the same structure, which r²SCAN+rVV10 in our DFT code relaxed, mostly from a learned potential's proposal. Each element's binding energies are tied to one measured line, so the functionals' agreement on their size shows little, and it's their changes between members that test them. The runs have a frozen core, and on our test molecules r²SCAN's 2p shifts of Al, Si, P and S were on average 6 to 7% larger than all-electron PySCF's, by up to 0.6 eV, and some metals' were off by as large a share or more. A small shift whose initial- and final-state parts nearly cancel can be off by a larger one. A member with unlike atoms of an element gives the sort that its note names. Unless the quantity names an element, that atom can be of another element from one member to the next, as the one that binds comes first. Outside metals each face has its own zero, its vacuum level, so a change of binding energy between faces includes that of their potentials, and spectra wouldn't show it as it stands. Members can differ in their site and coverage, and their own records have the known errors."], "members": [{"member": "SiH2(NEt2)2", "note": "1s of C in C8H21N2Si, bonded to H, N and C, and to 3 Mo of the surface; its sort is unchecked against measurements", "r²SCAN": 285.22, "RPBE": 285.24, "PBEsol": 285.38}, {"member": "SiH2(NHtBu)2", "note": "1s of C in C8H21N2Si, bonded to N and 3 C; its sort is unchecked against measurements", "r²SCAN": 286.33, "RPBE": 286.31, "PBEsol": 286.36}], "agreement": {"margin": 0.1, "all methods": {"on_each_member's_sign": {"agree": 2, "disagree": 0}, "on_each_pair's_order": {"agree": 1, "disagree": 0}}, "RPBE against r²SCAN": {"on_each_member's_sign": {"agree": 2, "disagree": 0}, "on_each_pair's_order": {"agree": 1, "disagree": 0}, "mean_difference": 0.0, "mean_absolute_difference_as_percent_of_the_mean_size": 0.0, "mean_absolute_difference_in_changes_between_members_as_percent_of_their_mean_size": 3.6}, "PBEsol against r²SCAN": {"on_each_member's_sign": {"agree": 2, "disagree": 0}, "on_each_pair's_order": {"agree": 1, "disagree": 0}, "mean_difference": 0.095, "mean_absolute_difference_as_percent_of_the_mean_size": 0.0, "mean_absolute_difference_in_changes_between_members_as_percent_of_their_mean_size": 11.7}}}]}